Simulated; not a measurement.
{"formula": "V8Cr2Mn", "space_group": "C2/m", "property": "magnetic ground state among collinear orders", "method": {"name": "r²SCAN", "program": "dft", "known_error": "On metals of V to Ni other than oxides and halides in our tests, it told rightly whether a magnet has a net moment or is an antiferromagnet in 82 of 96, made strong magnets' net moments 14% too large on average, and gave moments to 13 of 22 that have no magnetic order. Its competing phases and elements may have used any of our builds. Put on one zero, their energies agreed within 0.13 meV per atom in nine of ten, but about one magnetic run in fifty ended in another state."}, "notes": ["The moments are spins alone, and a site's is that within a sphere whose radius is about 0.4 of its atom's shortest bond.", "A label such as V1 counts that element's sites, in the structure's order.", "The polarisation is averaged over about 0.1 eV.", "Moments that are too large can reverse the polarisation's sign, as they do in iron.", "r²SCAN puts the magnetic metals Cr, Fe and Co too low in energy beside many of their compounds, so one that has been made can seem unstable, most of all where that element is among its competing phases.", "In our tests r²SCAN made most magnetic metals' net moments too large, a few by over half. A weak moment can be several times too large, and even a large one may not be real."], "caution": "Some of these results are doubtful; see the notes after them.", "values": {"magnetic_order": "ferrimagnetic", "kind_of_order_is_decided_in_this_method": false, "net_moment_μB_per_formula_unit": 1.9, "magnetisation_T": 0.16, "site_moments_μB": {"V1": 0.46, "V2": 0.59, "V3": 0.41, "V4": 0.6, "Cr": -0.86, "Mn": -1.23}, "spin_polarisation_at_fermi_level_percent": 0, "list_of_orders": [{"order": "the ground state's order (spins opposed in all of the Mn–V1 pairs at 2.48 Å and none of the V1–V1 pairs at 2.54 Å)", "energy_meV_per_magnetic_atom": 0}, {"order": "spins opposed in all of the Mn–V1 pairs at 2.48 Å and all of the V1–V1 pairs at 2.54 Å (0.3 μB on V, 0.5 μB on Cr and 0.8 μB on Mn)", "energy_meV_per_magnetic_atom": 7.5}, {"order": "no moments", "energy_meV_per_magnetic_atom": 7.9}]}, "structure": {"cell": {"a": 13.69, "b": 4.181, "c": 4.882, "beta": 90.62}, "sites": [["V", "4i", 0.0903, 0, 0.4433], ["V", "4i", 0.1803, 0, 0.9119], ["V", "4i", 0.277, 0, 0.3769], ["V", "4i", 0.457, 0, 0.2637], ["Cr", "4i", 0.3634, 0, 0.819], ["Mn", "2a", 0, 0, 0]], "relaxed_in": "r²SCAN", "starting_structure": "a calculated one from the Alexandria database"}, "ground_state": {"method": "r²SCAN", "program": "dft", "energy_above_hull_meV_per_atom": 16}, "notes_on_the_results": {"notes": ["By their coarse meshes of k-points, the list's energies can be several meV off.", "The magnetic order is undecided, since the lowest states are too close to rank with confidence. One of them has no moments, and the values are for another. Spins are opposed in all of the Cr–V4 pairs at 2.50 Å and in all of the Mn–V2 pairs at 2.51 Å.", "This is the lowest state found from 95 collinear starts. The list's distances and energies, per magnetic atom, are from rougher runs with fewer k-points, on the structure relaxed from parallel spins. Some spins of a parallel start turned over by themselves, so there is no relaxed parallel state to compare with. The atoms that count as magnetic here are half of the V, all of the Cr and all of the Mn."]}}